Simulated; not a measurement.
{"formula": "Mn2PuSe4", "space_group": "Cmcm", "property": "electric field gradients and quadrupole couplings", "method": {"name": "r²SCAN", "program": "dft", "known_error": "In our tests on 74 crystals, none a known magnet or with a U, 83 quadrupole couplings lay typically 10% from the measured ones, but small ones can be far off, and in four salts with nearly degenerate d orbitals Fe's Mössbauer splittings were mostly 1.6 to 3 times too large."}, "notes": ["The gradients are for atoms at rest. Vzz is the tensor's principal value of largest size. A coupling is the size of eQVzz/h, for the isotope's tabulated quadrupole moment Q (Stone, IAEA, INDC(NDS)-0833, 2021). A site's number counts its element's sites in the structure's order.", "Spin–orbit coupling is left out, which can move the gradients at and beside Pu. In our tests it moved some heavy elements' by next to nothing, and Bi's in Bi₂Se₃ by over half.", "The gradients are those of the magnetic state, whose order, uneven filling of the orbitals or slight distortion can give a site a gradient or an asymmetry that the structure's symmetry forbids. Where it makes a site's atoms differ, the largest is given. An NQR line leaves out the hyperfine field of that order, which would split it.", "The remaining notes are on the crystal's structure and ground state.", "A partly filled 5f shell has several states in r²SCAN, and a calculation can end in one that is up to 0.1 eV per atom above the lowest, with another gap and another ranking of the magnetic orders.", "r²SCAN puts the filled 5f levels of plutonium too high and the empty ones too low, which can close a gap, and then makes its magnetic order unreliable.", "Without a U, r²SCAN can turn an insulating sulfide or selenide with moments into a metal, as r²SCAN did GaV₄S₈ in our tests, though most such metals had no gap in HSE06 either.", "r²SCAN can give a metal moments that are too large, or that the real one lacks, and can choose the wrong order."], "caution": "Some of these results are doubtful; see the notes after them.", "structure": {"cell": {"a": 3.889, "b": 12.619, "c": 12.789}, "sites": [["Mn", "8f", 0, 0.3676, 0.0653], ["Pu", "4c", 0, 0.1145, 0.25], ["Se", "4a", 0, 0, 0], ["Se", "4c", 0, 0.4456, 0.25], ["Se", "8f", 0, 0.2744, 0.6132]], "relaxed_in": "r²SCAN", "starting_structure": "a calculated one from the Alexandria database"}, "values": {"sites": {"Mn": {"Vzz_1e21_V_per_m2": -2.94, "asymmetry": 0.06, "Vzz_axis": "towards a neighbouring Se", "isotope": "55Mn", "quadrupole_coupling_size_MHz": 23.5, "highest_NQR_line_MHz": 7.04}, "Pu": {"Vzz_1e21_V_per_m2": null}, "Se1": {"Vzz_1e21_V_per_m2": -10.8, "asymmetry": 0.12}, "Se2": {"Vzz_1e21_V_per_m2": 11.3, "asymmetry": 0.89}, "Se3": {"Vzz_1e21_V_per_m2": -2.78, "asymmetry": 0.4}}}, "ground_state": {"method": "r²SCAN", "program": "dft", "energy_above_hull_meV_per_atom": 34, "magnetic_order": "ferromagnetic"}, "notes_on_the_results": {"notes": ["In 10²¹ V/m², Vzz comes out as −35.6 (asymmetry 0.26) at Pu. That isn't given as a value, since the f shell may be partly filled, and this calculation can't be relied on for which of its orbitals are filled.", "Among the atoms of Mn, Vzz lies along 2 different directions.", "By Löwdin's projections, Mn's d orbitals hold 5.33 electrons, and dxy + dx²−y² − (dxz + dyz)/2 − dz² is −0.02, with z along the axis of Vzz. These counts move charge from anions to cations, so they compare only between sites with like neighbours, and to about 0.03 electron. A positive imbalance makes Vzz more positive, but uneven p orbitals, which aren't counted, often outweigh it.", "At Se1, Se2 and Se3, a coarser mesh of k-points may change the gradient by up to a quarter, or by 0.04 × 10²¹ V/m² where it is small.", "Where the asymmetry is near 1, Vzz's sign and axis say little.", "The remaining notes are on the crystal's structure and ground state.", "The ground state's moments on plutonium are the spins alone, without the orbital moments that spin–orbit coupling brings. The real moments on plutonium, and their order, may be quite different, or they may vanish."]}, "run_times": {"this_property": ["r²SCAN single point with electric field gradients, 2 runs (14 atoms, spin-polarised): 87 s (324 k-points) and 2.4 min (640 k-points) on 16 vCPUs (Intel Xeon).", "r²SCAN single point (14 atoms, 324 k-points, spin-polarised): 2.9 min on 16 vCPUs (Intel Xeon).", "Together these used 1.8 vCPU-hours."]}}